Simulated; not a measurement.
{"formula": "BaClF", "space_group": "P4/nmm", "property": "the elastic constants, and the bulk, shear and Young's moduli", "method": {"name": "small strains, starting from the crystal as relaxed in r²SCAN+D4", "program": "our DFT code", "run_in": "r²SCAN+D4", "as_run": ["Our DFT code strained the relaxed crystal, in r²SCAN+D4."], "in_general": "The cell is strained slightly along each independent direction, its atoms are relaxed, and the elastic constants are read from the stresses, in the ground state's own method and magnetic order. The moduli are Hill's means for a dense polycrystal at 0 K. They say how a perfect crystal gives at first, and nothing of when it yields or breaks. Our DFT code, VASP or ABINIT gives the forces and stresses, and our own scripts fit the constants to them. Outside our DFT code they also relax the atoms, and they correct VASP's stress for its cutoff."}, "notes": ["Our DFT code strained the relaxed crystal, in r²SCAN+D4."], "structure": {"origin_choice": 2, "cell": {"a": 4.391, "c": 7.221}, "sites": [["Ba", "2c", 0.25, 0.25, 0.2043], ["Cl", "2c", 0.25, 0.25, 0.6493], ["F", "2a", 0.75, 0.25, 0]], "relaxed_in": "r²SCAN+D4", "starting_structure": "a measured one from the Crystallography Open Database"}, "values": {"bulk_modulus_in_GPa": 48, "shear_modulus_in_GPa": 21, "Young's_modulus_in_GPa": 56}, "notes_on_the_results": {"notes": ["Elastic constants in GPa (atoms relaxed under strains of about 1%, x along a and y in the plane of a and b): C₁₁ = 78.7, C₁₂ = 27.0, C₁₃ = 38.2, C₃₃ = 67.3, C₄₄ = 21.6, C₆₆ = 25.4.", "A polycrystal, by Hill's mean: bulk modulus 47.9 GPa, shear modulus 21.3 GPa, Young's modulus 55.7 GPa, Poisson's ratio 0.31.", "A scan of these strained cells with the program dftd4 found no sharp step in D4."]}, "run_times": {"this_calculation": ["Our DFT code, r²SCAN+D4 relaxation in a fixed cell for the elastic constants, 5 runs (6 atoms, 128 k-points): from 4 s (1 step) to 28 s (4 steps) on 4 vCPUs, summing to 97 s.", "dftd4, D4 dispersion coefficients under strain (6 atoms): 1 s on 4 vCPUs (AMD EPYC).", "Together these used 6.5 vCPU-minutes."]}}